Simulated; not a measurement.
{"formula": "Be2GeCl6", "space_group": "C2/c", "property": "effective masses", "method": {"name": "r²SCAN without spin–orbit coupling or phonons, as the bare bands' conductivity masses, averaged over each edge's carriers at 300 K", "program": "The DFT code and BoltzTraP2 26.3.1", "known_error": "In our tests against HSE06 with spin–orbit coupling, r²SCAN's mean masses were 8% off for the electrons of 12 semiconductors and 13% off for the holes of nine, which were mostly too light."}, "notes": ["A carrier's mass is the harmonic mean over directions.", "The distance to the next band is the least at one k-point, among the states within 0.1 eV of the edge.", "Coordinates of k are in the reciprocal axes of the conventional cell.", "The remaining notes are on the crystal's structure and ground state.", "The gap of a halide in r²SCAN is typically 25 to 35% too narrow, by our tests."], "structure": {"cell": {"a": 12.117, "b": 11.405, "c": 6.034, "beta": 102.11}, "sites": [["Be", "8f", 0.1988, 0.0773, 0.3034], ["Ge", "4e", 0, 0.3642, 0.25], ["Cl", "8f", 0.1217, 0.2214, 0.1263], ["Cl", "8f", 0.1344, 0.4022, 0.6615], ["Cl", "8f", 0.1459, 0.0657, 0.6018]], "relaxed_in": "r²SCAN", "starting_structure": "a calculated one from the Alexandria database"}, "values": {"electron_mass_mₑ": 1.4, "electron_masses_by_direction_mₑ": {"at 10° from the normal to the bc plane": 0.78, "along b": 1.3, "at 10° from c": 9.0}, "electron_density_of_states_mass_mₑ": 1.8, "effective_density_of_conduction_states_at_300_K_per_cm3": 6.3e+19, "conduction_bottom_at": "zone-boundary point k = (1, 0, 0)", "distance_to_the_next_conduction_band_eV": 0.34, "hole_mass_mₑ": 2.0, "hole_masses_by_direction_mₑ": {"at 10° from the normal to the bc plane": 1.0, "along b": 2.9, "at 10° from c": 5.8}, "hole_density_of_states_mass_mₑ": 2.6, "effective_density_of_valence_states_at_300_K_per_cm3": 1.1e+20, "valence_top_at": "zone-boundary point k = (1, 0, 0)", "distance_to_the_next_valence_band_eV": 0.35}, "ground_state": {"method": "r²SCAN", "program": "dft", "energy_above_hull_meV_per_atom": 58, "magnetic_order": "none"}, "run_times": {"this_property": ["r²SCAN single point with band energies, 5 runs (18 atoms, 24 k-points): from 10 s (bands at 47 k-points) to 44 s (bands at 277 k-points) on 16 vCPUs (Intel Xeon), summing to 2.3 min.", "r²SCAN single point with band energies (18 atoms, 24 k-points, bands at 21 k-points): 14 s on 4 vCPUs (Intel Xeon).", "BoltzTraP2, band interpolation and Boltzmann transport (18 atoms, 4 bands, 580 irreducible k-points): 17 s on 4 vCPUs (AMD EPYC).", "Together these used 39 vCPU-minutes."]}}